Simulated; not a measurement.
{"formula": "SnO2", "space_group": "P4_2/mnm", "property": "a dopant's or impurity's charge states, levels and formation energy", "of": {"defect": "Ca on Sn's site"}, "series": ["Guests on Sn's site in SnO2 (P4_2/mnm)", "Ca on Sn's site in different crystals"], "results": {"r²SCAN": {"method": {"name": "r²SCAN supercell at one k-point, searched from several starting structures in PBEsol, with more supplied afterwards, corrected for its size, and set against HSE06's band edges, with the energies of the states that are stable or nearly so from a larger supercell of 144 atoms", "program": "VASP 6.6.1 for the supercells and the alignment of the band edges, and our DFT code for the host's permittivities, gap in HSE06 and competing phases, with our own scripts for the search, the relaxations and the size correction", "known_error": "As it's run here, against 16 measured levels of s and p elements on a site (12 in Si or Ge), this method was 0.09 eV off on average, or 7% of the gap (34% at worst), where guessing mid-gap is 31% off. That passed our mark. It gave no value for 2 more. The tests of the method as it's run here weren't blind: the calculation, and our rules for which values count, were refined after results on those cases had been seen, though nothing was fitted to them. Localised holes have come out as much as 0.8 eV too deep, which for Zn in Ga₂O₃ was 108% of the measured depth. Formation energies were checked only for 8 interstitial 3d metals in Si, and were 0.43 eV (16%) from measured ones on average, and mostly too low.", "formation_energies": "They are VASP's, all lowered by 0.06 eV, which is our DFT code's difference from it on single points at a charge of −2, each with its own elements. That is because VASP's PAW files here are lighter."}, "values": {"host_band_gap_in_HSE06_eV": 2.85, "stable_charges": [2, -1, -2], "further_charges_may_be_stable": true, "transition_levels": [{"charges": "+2/-1", "above_valence_band_eV": null, "below_conduction_band_eV": null}, {"charges": "-1/-2", "rests_on": "the carrier's orbital in the distorted cell without it, which avoids self-interaction", "above_valence_band_eV": 1.5, "below_conduction_band_eV": 1.35, "kind": "hole localised at the defect"}], "formation_energy_with_fermi_level_at_valence_band_top_eV": {"+2": 4.33, "0": 5.51, "-1": 5.71, "-2": 7.21}, "formation_energy_with_fermi_level_in_mid_gap_eV": 4.28, "growth_for_these_energies": {"favours_the_defect": "most", "chemical_potentials_from_elements_at_0_K_eV": {"Ca": -5.77, "Sn": -3.41}, "in_equilibrium_with": ["O₂ gas at 1000 K and 1 bar", "solid CaSnO₃ from the Materials Project"]}, "unpaired_electrons": {"+2": 0, "-1": 1, "-2": 0}}, "bader_charges": {"method": "Bader's partition of r²SCAN's density in our DFT code, on VASP's structures and spins, in units of e. They are usually much smaller than formal charges.", "by_the_cell's_charge": {"+2": {"guest": 1.56, "atom_that_it_replaces": 2.63, "nearest_neighbours": [{"element": "O", "count": 6, "mean_charge": -0.9, "in_the_perfect_crystal": -1.31}]}, "−2": {"guest": 1.58, "atom_that_it_replaces": 2.63, "nearest_neighbours": [{"element": "O", "count": 6, "mean_charge": -1.34, "in_the_perfect_crystal": -1.31}]}}}, "second_code": {"method": "Our DFT code repeated the stable states in r²SCAN as single points on VASP's structures and spins, with its own PAW files and its own energies of the elements. It then searched each for a lower electronic state, with the spin free and the atoms held. The structures, the band edges, any change in a larger supercell and any hydrogen-like estimate are taken from the first calculation, so those aren't checked. For a localised carrier only the closed shell at its structure was repeated, since its energy is taken from that.", "levels_above_valence_band": {"(−1/−2)": {"VASP_eV": 1.5, "dft_eV": 1.46, "difference_as_percent_of_the_gap": -1.4}}, "formation_energy_from_the_elements_in_mid_gap": {"VASP_eV": 1.98, "dft_eV": 1.92, "difference_as_percent": -2.9}, "search_by_charge": {"+2": "It found no state more than 0.05 eV lower.", "−2": "It found no state more than 0.05 eV lower."}}}, "HSE06": {"method": {"name": "HSE06 supercell at one k-point, with the atoms relaxed from where r²SCAN left them after a search in PBEsol, and also from where the other hybrid did, and from the structures that were supplied afterwards, and corrected for its size, with r²SCAN's changes of energy in a larger supercell of 144 atoms", "program": "Our DFT code, after the semilocal runs in VASP 6.6.1, with our own scripts for the search, the relaxations and the size correction", "known_error": "As it's run here, against 18 measured levels of s and p elements on a site (13 in Si or Ge), this method was 0.08 eV off on average, or 9% of the gap (36% at worst), and mostly too high, where guessing mid-gap is 32% off. That passed our mark. The tests of the method as it's run here weren't blind: the calculation, and our rules for which values count, were refined after results on those cases had been seen, though nothing was fitted to them. It usually binds a localised hole less deeply than the study in r²SCAN does."}, "values": {"host_band_gap_eV": 2.86, "stable_charges": [2, 1, 0, -1, -2], "transition_levels": [{"charges": "+2/+1", "above_valence_band_eV": 0.49, "below_conduction_band_eV": 2.38}, {"charges": "+1/0", "above_valence_band_eV": 0.61, "below_conduction_band_eV": 2.25}, {"charges": "0/-1", "above_valence_band_eV": 0.86, "below_conduction_band_eV": 2.0}, {"charges": "-1/-2", "above_valence_band_eV": 1.09, "below_conduction_band_eV": 1.77}], "capture_of_a_carrier": {"charge_before": -1, "captures": "electron", "zero_phonon_line_eV": 1.77, "relaxation_energy_eV": 1.35, "mean_phonon_energy_meV": 49, "huang_rhys_factor": 27.7, "classical_barrier_to_nonradiative_capture_eV": 0.03, "emission_peak_if_radiative_eV": null, "emission_width_at_300_K_eV": null}, "further_charges_may_be_stable": true}}, "DD-RSH-CAM": {"method": {"name": "DD-RSH-CAM supercell at one k-point, with the atoms relaxed from where r²SCAN left them after a search in PBEsol, and from its own state with a further hole, and from the structures that were supplied afterwards, and corrected for its size, with r²SCAN's changes of energy in a larger supercell of 144 atoms", "program": "Our DFT code, after the semilocal runs in VASP 6.6.1, with our own scripts for the search, the relaxations and the size correction", "known_error": "As it's run here, against 16 measured levels of s and p elements on a site (13 in Si or Ge), this method was 0.10 eV off on average, or 10% of the gap (42% at worst), and mostly too high, where guessing mid-gap is 31% off. That passed our mark. It gave no value for 2 more. The tests of the method as it's run here weren't blind: the calculation, and our rules for which values count, were refined after results on those cases had been seen, though nothing was fitted to them. Localised holes have come out over 1 eV too deep, which for Li in MgO is over 150% of the measured depth."}, "values": {"host_band_gap_eV": 4.14, "stable_charges": [2, 1, 0, -1, -2], "further_charges_may_be_stable": true, "transition_levels": [{"charges": "+2/+1", "above_valence_band_eV": 0.99, "below_conduction_band_eV": 3.15}, {"charges": "+1/0", "above_valence_band_eV": 1.54, "below_conduction_band_eV": 2.6}, {"charges": "0/-1", "above_valence_band_eV": 2.11, "below_conduction_band_eV": 2.03}, {"charges": "-1/-2", "above_valence_band_eV": 2.41, "below_conduction_band_eV": 1.73}], "capture_of_a_carrier": {"charge_before": -1, "captures": "hole", "zero_phonon_line_eV": 2.11, "relaxation_energy_eV": 1.25, "mean_phonon_energy_meV": 51, "huang_rhys_factor": 24.3, "classical_barrier_to_nonradiative_capture_eV": 0.15, "emission_peak_if_radiative_eV": 0.86, "emission_width_at_300_K_eV": 0.68}}}}, "formation_energy_from_the_elements_in_mid_gap": {"about": "The guest comes from its element at 0 K, and any atom that it replaces returns to its own, so no compound limits their chemical potentials. The Fermi level is in the middle of HSE06's gap, and each method has its own lowest charge there. The elements have r²SCAN's structures and magnetic orders in each method, but for weak moments and moves worth under 0.05 eV, and any change that r²SCAN found in a larger supercell is added in each, unless the notes on HSE06 say otherwise. Unless it's noted otherwise, the r²SCAN and rev-vdW-DF2 values are VASP's, shifted by our DFT code's difference from it on single points in r²SCAN. The HSE06 value comes from the same code and supercells as its levels, with no dispersion forces. The rev-vdW-DF2 value comes from single points in VASP on r²SCAN's structures and spins, at each charge within 0.5 eV of the lowest in r²SCAN. HSE06's and rev-vdW-DF2's formation energies haven't been checked against measurements. The charge in mid-gap is −1 in r²SCAN, −2 in HSE06.", "r²SCAN": {"program": "VASP, shifted towards our DFT code", "charge": -1, "energy_eV": 1.92}, "HSE06": {"program": "our DFT code", "charge": -2, "energy_eV": 1.78, "by_charge_with_fermi_level_at_valence_band_top_eV": {"+2": 1.59, "+1": 2.08, "0": 2.69, "−1": 3.55, "−2": 4.64}}, "rev-vdW-DF2": {"no_value": "In r²SCAN the state in mid-gap has a localised carrier that this functional isn't expected to hold, so it wasn't run."}, "agreement": {"on_the_sign": "they agree", "spread_eV": 0.14, "spread_as_percent_of_the_mean_size": 8}}, "explaining_quantities": {"about": "These are for the first supercell, and the charges that came out stable, except those whose energy is only an estimate. Each functional relaxes from the last one's structure, and stops once it's predicted to gain under 8 meV more (16 in r²SCAN, after its first step), so distances may be a few hundredths of an Å off its own minimum, or still the last one's. One k-point can split bonds that should be equal, by as much as 6% for a soft centre in a narrow gap, and so a splitting of that size doesn't show a real distortion. A guest's move off its site may be false too. Orbitals are Kohn–Sham ones at the supercell's one k-point, which misses the band edges, and count from that functional's own valence-band top with no correction for the cell's charge, so they aren't transition levels. The nearest atoms needn't all be bonded.", "host_band_edges_on_r²SCAN's_structure_with_the_mean_potentials_aligned": {"r²SCAN": {"valence_band_top_eV": 0.0, "conduction_band_bottom_eV": 1.8}, "HSE06": {"valence_band_top_eV": -0.92, "conduction_band_bottom_eV": 1.93}}, "host_static_permittivity_in_r²SCAN_principal_values": [9.6, 12.0, 12.0], "r²SCAN": {"moments_and_shares": "within VASP's atomic spheres", "nearest_atoms_of_the_replaced_atom_Å": {"O": [2.06, 2.06, 2.07, 2.07, 2.07, 2.07]}, "by_charge": {"+2": {"nearest_atoms_Å": {"O": [2.09, 2.09, 2.09, 2.35, 2.39, 2.47]}, "guest_off_its_site_Å": 0.76, "largest_move_of_a_host_atom_Å": 2.06, "the_cell's_moment_μB": 0, "highest_filled_orbital": {"eV": -0.14, "percent_on_the_guest": 0}, "lowest_empty_orbital": {"eV": 2.33, "percent_on_the_guest": 0}}, "-1": {"nearest_atoms_Å": {"O": [2.19, 2.19, 2.19, 2.22, 2.24, 2.36]}, "guest_off_its_site_Å": 0.08, "largest_move_of_a_host_atom_Å": 0.23, "percent_of_the_trapped_carrier_on_the_guest": 0}, "-2": {"nearest_atoms_Å": {"O": [2.2, 2.2, 2.25, 2.25, 2.25, 2.25]}, "guest_off_its_site_Å": 0.0, "largest_move_of_a_host_atom_Å": 0.18, "the_cell's_moment_μB": 0, "highest_filled_orbital": {"eV": 0.13, "percent_on_the_guest": 0}, "lowest_empty_orbital": {"eV": 3.02, "percent_on_the_guest": 0}}}}, "HSE06": {"moments_and_shares": "Hirshfeld's and Voronoi's, in our DFT code", "nearest_atoms_of_the_replaced_atom_Å": {"O": [2.06, 2.06, 2.06, 2.06, 2.06, 2.06]}, "by_charge": {"+2": {"nearest_atoms_Å": {"O": [2.08, 2.09, 2.09, 2.34, 2.39, 2.48]}, "guest_off_its_site_Å": 0.77, "largest_move_of_a_host_atom_Å": 2.07, "the_cell's_moment_μB": 0, "highest_filled_orbital": {"eV": -0.14, "percent_on_the_guest": 0}, "lowest_empty_orbital": {"eV": 3.57, "percent_on_the_guest": 0}}, "+1": {"nearest_atoms_Å": {"O": [2.09, 2.11, 2.18, 2.26, 2.34, 2.44]}, "guest_off_its_site_Å": 0.34, "largest_move_of_a_host_atom_Å": 1.44, "the_cell's_moment_μB": 1, "moment_on_the_guest_μB": 0.02, "highest_filled_orbital": {"eV": -0.06, "percent_on_the_guest": 0}, "lowest_empty_orbital": {"eV": 2.2, "percent_on_the_guest": 3}}, "0": {"nearest_atoms_Å": {"O": [2.19, 2.19, 2.22, 2.22, 2.3, 2.3]}, "guest_off_its_site_Å": 0.0, "largest_move_of_a_host_atom_Å": 0.24, "the_cell's_moment_μB": 2, "moment_on_the_guest_μB": 0.02, "highest_filled_orbital": {"eV": -0.08, "percent_on_the_guest": 0}, "lowest_empty_orbital": {"eV": 1.68, "percent_on_the_guest": 1}}, "-1": {"nearest_atoms_Å": {"O": [2.18, 2.2, 2.2, 2.23, 2.25, 2.37]}, "guest_off_its_site_Å": 0.1, "largest_move_of_a_host_atom_Å": 0.22, "the_cell's_moment_μB": 1, "moment_on_the_guest_μB": 0.01, "highest_filled_orbital": {"eV": 0.03, "percent_on_the_guest": 0}, "lowest_empty_orbital": {"eV": 1.79, "percent_on_the_guest": 0}}, "-2": {"nearest_atoms_Å": {"O": [2.2, 2.2, 2.25, 2.25, 2.25, 2.25]}, "guest_off_its_site_Å": 0.0, "largest_move_of_a_host_atom_Å": 0.19, "the_cell's_moment_μB": 0, "highest_filled_orbital": {"eV": 0.05, "percent_on_the_guest": 0}, "lowest_empty_orbital": {"eV": 4.1, "percent_on_the_guest": 0}}}}, "DD-RSH-CAM": {"moments_and_shares": "Hirshfeld's and Voronoi's, in our DFT code", "nearest_atoms_of_the_replaced_atom_Å": {"O": [2.06, 2.06, 2.06, 2.06, 2.07, 2.07]}, "by_charge": {"+2": {"nearest_atoms_Å": {"O": [2.08, 2.09, 2.09, 2.32, 2.4, 2.48]}, "guest_off_its_site_Å": 0.75, "largest_move_of_a_host_atom_Å": 2.1, "the_cell's_moment_μB": 0, "highest_filled_orbital": {"eV": -0.1, "percent_on_the_guest": 0}, "lowest_empty_orbital": {"eV": 4.93, "percent_on_the_guest": 0}}, "+1": {"nearest_atoms_Å": {"O": [2.11, 2.22, 2.22, 2.3, 2.3, 2.3]}, "guest_off_its_site_Å": 0.14, "largest_move_of_a_host_atom_Å": 0.24, "the_cell's_moment_μB": 3, "moment_on_the_guest_μB": 0.03, "highest_filled_orbital": {"eV": -0.16, "percent_on_the_guest": 0}, "lowest_empty_orbital": {"eV": 3.58, "percent_on_the_guest": 2}}, "0": {"nearest_atoms_Å": {"O": [2.2, 2.2, 2.23, 2.23, 2.3, 2.3]}, "guest_off_its_site_Å": 0.0, "largest_move_of_a_host_atom_Å": 0.25, "the_cell's_moment_μB": 2, "moment_on_the_guest_μB": 0.02, "highest_filled_orbital": {"eV": -0.06, "percent_on_the_guest": 0}, "lowest_empty_orbital": {"eV": 3.95, "percent_on_the_guest": 2}}, "-1": {"nearest_atoms_Å": {"O": [2.19, 2.22, 2.22, 2.24, 2.26, 2.37]}, "guest_off_its_site_Å": 0.11, "largest_move_of_a_host_atom_Å": 0.22, "the_cell's_moment_μB": 1, "moment_on_the_guest_μB": 0.01, "highest_filled_orbital": {"eV": 0.06, "percent_on_the_guest": 0}, "lowest_empty_orbital": {"eV": 4.03, "percent_on_the_guest": 1}}, "-2": {"nearest_atoms_Å": {"O": [2.22, 2.22, 2.26, 2.26, 2.26, 2.26]}, "guest_off_its_site_Å": 0.0, "largest_move_of_a_host_atom_Å": 0.2, "the_cell's_moment_μB": 0, "highest_filled_orbital": {"eV": 0.13, "percent_on_the_guest": 0}, "lowest_empty_orbital": {"eV": 5.46, "percent_on_the_guest": 0}}}}}, "structure": {"host": {"relaxed_in": "r²SCAN", "relaxed_by": "our DFT code", "cell": {"a": 4.759, "c": 3.201}, "sites": [["Sn", "2a", 0, 0, 0], ["O", "4f", 0.3059, 0.3059, 0]], "starting_structure": "a measured one from the Crystallography Open Database"}, "defect_in_r²SCAN": {"supercell_vectors_Å": [[9.519, 0.0, 0.0], [0.0, 9.519, 0.0], [0.0, 0.0, 9.603]], "the_16_nearest_atoms_from_the_guest_by_charge_Å": {"+2": [["O", 0.25, -0.91, -1.86], ["O", 0.72, 1.96, 0.05], ["O", 0.18, -0.87, 1.9], ["O", -2.33, 0.27, -0.11], ["O", -2.08, -1.16, -0.13], ["O", -1.85, 0.93, -1.35], ["O", 2.42, -1.14, 0.03], ["O", 0.71, -3.04, 0.03], ["Sn", 1.66, -2.21, 1.68], ["Sn", 1.69, -2.24, -1.63], ["Sn", -0.7, 0.14, -3.17], ["Sn", -0.6, 0.1, 3.37], ["Sn", 1.67, 2.69, -1.56], ["Sn", 1.69, 2.71, 1.63], ["O", 0.63, 1.71, -3.11], ["O", 3.06, 1.16, -1.59]], "-1": [["O", 1.62, 1.47, 0.05], ["O", -1.47, -1.62, 0.05], ["O", -0.94, 0.94, -1.74], ["O", -0.93, 0.93, 1.79], ["O", 1.03, -1.02, -1.71], ["O", 1.05, -1.04, 1.84], ["Sn", 0.05, -0.05, -3.15], ["Sn", -0.03, 0.03, 3.3], ["O", -1.41, 3.25, 0.03], ["O", -3.25, 1.41, 0.03], ["O", 1.5, -3.34, 0.05], ["O", 3.34, -1.5, 0.05], ["Sn", -2.33, 2.33, -1.59], ["Sn", -2.33, 2.33, 1.65], ["Sn", -2.33, -2.45, -1.56], ["Sn", 2.45, 2.33, -1.56]], "-2": [["O", 1.55, 1.55, 0.0], ["O", -1.55, -1.56, 0.0], ["O", -0.98, 0.98, 1.76], ["O", 0.98, -0.98, -1.76], ["O", -0.98, 0.98, -1.76], ["O", 0.99, -0.98, 1.76], ["Sn", 0.0, 0.0, 3.2], ["Sn", 0.0, 0.0, -3.2], ["O", -1.46, 3.31, 0.0], ["O", -3.32, 1.46, 0.0], ["O", 1.47, -3.32, 0.0], ["O", 3.32, -1.47, 0.0], ["Sn", -2.38, 2.38, 1.61], ["Sn", -2.38, 2.38, -1.62], ["Sn", 2.38, -2.38, -1.62], ["Sn", 2.38, -2.38, 1.62]]}}}, "notes": {"on all the methods": ["Charges from +2 to −2 were calculated, in a supercell of 72 atoms whose images lie 9.5 Å apart. There, at one mean-value k-point, away from Γ, VASP relaxed 61 defect structures with PBEsol, and then, with r²SCAN, the best at each charge that the defect held. A relaxation stops, often at its first step in the second functional, once it is predicted to gain under 4 meV more in the first or 8 meV in the second (16 after its first step), and that gain is counted. One that runs out of steps may have up to 50 meV left. The size correction (after Kumagai and Oba) uses a static permittivity of 9.6 to 12.0 by axis. Of the structures in PBEsol, 32 began from random distortions, at charges of +1, 0, −1 and −2, and twelve of these came to no usable end. Where PBEsol left other forms near the best there, the lowest few were relaxed in r²SCAN too. Last, six in PBEsol began from the best structure of a nearby charge. That stage found no clearly lower state that is counted. After all that, four more structures were supplied, since other runs of ours suggested a lower state or a further stable charge. At +2 there were two from a separate search of ours for the same defect, in r²SCAN and HSE06, whose moves of the atoms were copied from a wider supercell. At +1 and 0 there were two that we had relaxed from the structure that was supplied at the next charge. Each was relaxed in r²SCAN in the first supercell and, if it was sound there, in the larger one, which decides. That lowered r²SCAN's own state by 2.46 eV at +2 and 0.78 eV at +1. At 0 it gave no clearly lower state that is counted in r²SCAN.", "This Ca has no valence electron left to give once the defect's charge is −2, so at +2 the further holes are on the host's atoms.", "Only the nearest neighbours are listed, so longer bonds may be left out.", "Every value leaves out spin–orbit coupling, which in r²SCAN hardly changes the host's gap.", "The host was relaxed with its symmetry kept. On a coarser k-mesh that both codes took, VASP's gap with the supercell's PAW files differs from our DFT code's in HSE06 by −0.016 eV (−0.5%), and in DD-RSH-CAM by −0.038 eV (−0.9%).", "DD-RSH-CAM's share of exact exchange comes from the electronic permittivity in r²SCAN, and wasn't made self-consistent. Fitted to the screening in the random-phase approximation on r²SCAN's bands, its inverse range is 1.46 Å⁻¹.", "The search can still miss a lower structure. In 91 settled defects of a random sample, twelve further random starting structures at each charge that they held lowered the least energy at some Fermi level by over 0.1 eV in 11, in r²SCAN's first supercell. The median of those falls was 0.4 eV (17% of the gap), and the largest 1.9 eV. Counting unstable charges too, 27 of 424 states fell by over 0.1 eV. This record's values include no such further random structures.", "To scale any error here, 0.1 eV is 3.5% of this crystal's gap in HSE06. The tests and other runs of ours that the methods' notes cite mostly used earlier builds of the programs."], "on r²SCAN": ["Aligned by the mean electrostatic potential, HSE06's valence-band top lies 0.92 eV below r²SCAN's, and its conduction-band bottom 0.13 eV above r²SCAN's, whose gap is 1.80 eV with the supercell's settings. Unless it is said below, a deep level stays put while those edges move, so its depth changes by that edge's shift.", "With r²SCAN, VASP also relaxed the states that are stable or nearly so in a larger supercell, of 144 atoms whose images lie 13.5 Å apart, and corrected them likewise. That changed their energies by −0.11 eV at +2, +0.07 eV at +1, −0.07 eV at 0, 0.00 eV at −1, +0.02 eV at −1 with the hole trapped and +0.07 eV at −2. The results include those changes, while the structures and the relaxation that follows a capture are the first cell's. Any other charge takes the change of the nearest one that was repeated without a trapped carrier. Counting from the valence-band top, the first cell alone gave (+2/+1) at 0.28 eV; (+1/−1) unsettled at 0.49 eV; (−1/−2) at 1.45 eV.", "The level (+2/−1) isn't settled, since if the localised hole comes out too deep, it comes out too near the valence band. The crossing (+2/−2) doesn't depend on that, and lies 0.72 eV above the valence-band top. At the level (−1/−2) the hole is localised on a single O (one with 1 Ca and 2 Sn neighbours). Its energy is taken from the orbital that it empties, in the distorted cell with that orbital filled, since r²SCAN would spread it out, and moves with the valence-band top from r²SCAN to HSE06.", "At a charge of −2, it has 6 O at 2.20 to 2.25 Å, where Sn had 6 O at 2.06 Å. At a charge of +2, it has 6 O at 2.09 to 2.47 Å, where Sn had 6 O at 2.06 Å, and lies 0.8 Å off the site, and one O atom has moved 2.1 Å off its site, and two O have formed a bond of 1.45 Å. At a charge of −1 the defect has the localised hole. 82% of its orbital is on one O. The O's 2 bonds to Sn, of 1.99 Å, lengthen by 0.11 Å, and its bond to Ca, of 2.25 Å, lengthens by 0.11 Å.", "At a charge of 0 it or the atoms near it can rearrange, but the best such structure that was found misses being stable by 0.26 eV where it comes nearest: it has 6 O at 2.12 to 2.36 Å, where Sn had 6 O at 2.06 Å, and lies 0.3 Å off the site, and one O atom has moved 1.1 Å off its site, and two O have formed a bond of 1.50 Å.", "Of that relaxation, 0.33 eV is the correction for the cell's size, mostly for the ions' polarisation beyond it. The motion and its forces are only those within the cell. By the forces that set off that motion, the phonons' mean energy is 52 meV, and so the Huang–Rhys factor is 20. That makes the band 0.55 eV wide at half its height in the cold, and 0.63 eV at 300 K. The two states' parabolas cross 0.02 eV up, which is the classical barrier to capture without light. Any error in HSE06's gap passes into these energies. Stiff modes rule the phonons' mean energy, so the Huang–Rhys factor is a lower bound. By these energies so much of what the capture frees goes to phonons that it would hardly give light, so its peak and width are only for information. In our tests of an earlier version of this method in GaN, emission peaks were 0.15 to 0.9 eV too low, or 4 to 26% of its gap.", "By this method a hole also traps itself in the perfect crystal, by 0.19 eV, so no more than the rest of its depth binds it to the defect.", "These numbers aren't settled, and are only for information. With the Fermi level at the valence-band top, the formation energy came out at 4.79 eV at a charge of +1. Counted from the valence-band top, the runs put the level (+2/−1) at 0.46 eV.", "O₂ is taken as no richer than at 1000 K and 1 bar, and all else is at 0 K.", "HSE06 often makes so wide a gap too narrow, by a few tenths of an eV or, in the widest, by over 2 eV, so levels may lie further from one edge or both than is given, and one just inside the true gap may be missed. The edges' error also passes into the formation energies of charged states, and of those with a shallow or localised carrier.", "At a charge of +2, some of the holes are in a bond between the host's own O atoms. In r²SCAN the lowest such bond that we found in the perfect crystal, calculated likewise, has its own level (+2/0) 0.38 eV below the valence-band top. The perfect crystal wasn't tried with several such bonds, which may attract each other, so a level at which a second one forms may still be the host's.", "The chemical potentials rest on energies at 0 K in r²SCAN, by our DFT code, of the elements, the host and any competing phases, each relaxed within its symmetry and searched for lower magnetic states in small cells. Those phases were picked from lists of known and predicted crystals by earlier calculations and learned potentials' estimates, so one may have been missed. Unmeasured cells that seem to be only the host with a little of the guest weren't counted.", "Between the charges +2 and −2 this Ca's Bader charge changes by only 0.02 e, so the carriers that make that difference probably lie mostly on the host's atoms."], "on HSE06": ["Our DFT code then relaxed the perfect cell and twelve of the defect's structures in HSE06, on the same lattice. The perfect cell's atoms hardly moved. The valence-band top and the gap of 2.86 eV are HSE06's by our DFT code for the crystal's own cell, whose atoms were relaxed likewise, but on a k-mesh and with its symmetry kept. That widened the gap by 0.01 eV.", "At each structure's end our DFT code searched for a lower electronic state, with the net spin free. The atoms were held in that search, so it can miss a state that is lower only once they have moved. For the states that count it found none more than 0.03 eV lower.", "At a charge of +2 the defect was also relaxed from the structure and spin that it first had in DD-RSH-CAM, which gave no clearly lower state that it holds tightly. Last, this hybrid relaxed the defect straight from each supplied structure. At +2 that gave the state that counts, whose gain on relaxing is from there. At +1 and 0 that gave no clearly lower state that is counted.", "With r²SCAN, VASP also relaxed the states that are stable or nearly so in a larger supercell, of 144 atoms whose images lie 13.5 Å apart, and corrected them likewise. That changed their energies by −0.11 eV at +2, +0.07 eV at +1, −0.07 eV at 0, +0.02 eV at −1 and +0.07 eV at −2. HSE06 wasn't run in that cell, and its energies at those charges are given the same changes. Any other charge takes the change of the nearest one that was repeated without a trapped carrier. Where its own hole is spread and not trapped, that state takes the change of the one without it. But the hybrid's state takes −0.08 eV at +1 instead, which is r²SCAN's change for another of its structures or spins.", "As the Fermi level rises through the gap, the defect's charge goes from +2 to +1, then 0, then −1, then −2. (+2/+1) lies 0.49 eV above the valence-band top and 2.38 eV below the conduction-band bottom. (+1/0) lies 0.61 eV above the valence-band top and 2.25 eV below the conduction-band bottom. (0/−1) lies 0.86 eV above the valence-band top and 2.00 eV below the conduction-band bottom. (−1/−2) lies 1.09 eV above the valence-band top and 1.77 eV below the conduction-band bottom.", "Counting from the valence-band top, the study from r²SCAN's energies, in HSE06's gap of 2.85 eV on r²SCAN's structure, has (+2/−1) unsettled at 0.46 eV; (−1/−2) at 1.50 eV. That study's energy at a charge of −1 isn't plain r²SCAN's, whose self-interaction tends to spread a carrier. The trapped hole's energy is taken from its orbital, as calculated in the same structure without that carrier.", "At a charge of −2, it has 6 O at 2.20 to 2.25 Å, where Sn had 6 O at 2.06 Å. At a charge of −1, with one unpaired electron and 84% of the atoms' spin on one O, it has 6 O at 2.18 to 2.37 Å, where Sn had 6 O at 2.06 Å. At a charge of 0, with two unpaired electrons and 82% of the atoms' spin on two O, it has 6 O at 2.19 to 2.30 Å, where Sn had 6 O at 2.06 Å. At a charge of +1, with one unpaired electron and 81% of the atoms' spin on two O, it has 6 O at 2.09 to 2.44 Å, where Sn had 6 O at 2.06 Å, and lies 0.3 Å off the site, and one O atom has moved 1.4 Å off its site, and two O have formed a bond of 1.31 Å. At a charge of +2, it has 6 O at 2.08 to 2.48 Å, where Sn had 6 O at 2.06 Å, and lies 0.8 Å off the site, and one O atom has moved 2.1 Å off its site, and two O have formed a bond of 1.42 Å.", "The defect's own relaxation in HSE06 gained 1.21 eV at +2, 0.72 eV at +1, 0.62 eV at 0, 0.02 eV at −1 and 0.01 eV at −2. With self-interaction taken out, the study in r²SCAN traps a hole 1.50 eV from the valence-band top, at a charge of −1. Methods can differ by half an eV or more on such a carrier, even on one structure.", "At a charge of −1 the defect can capture an electron from the conduction-band bottom, which frees 1.77 eV. Of that relaxation, 0.35 eV is the correction for the cell's size, mostly for the ions' polarisation beyond it. The motion and its forces are only those within the cell. By the forces that set off that motion, the phonons' mean energy is 49 meV, and so the Huang–Rhys factor is 28. That makes the band 0.61 eV wide at half its height in the cold, and 0.70 eV at 300 K. The two states' parabolas cross 0.03 eV up, which is the classical barrier to capture without light. Any error in HSE06's gap passes into these energies. Stiff modes rule the phonons' mean energy, so the Huang–Rhys factor is a lower bound. By these energies so much of what the capture frees goes to phonons that it would hardly give light, so its peak and width are only for information. This hybrid's light, as it's calculated here, wasn't checked against measurement.", "The charges +1 and −1 are stable by 0.12 eV at most, which is within this method's error, so they may not all be stable. HSE06 often makes so wide a gap too narrow, by a few tenths of an eV or, in the widest, by over 2 eV, so levels may lie further from one edge or both than is given, and one just inside the true gap may be missed.", "The search didn't go past a charge of +2, at which two O are bonded to each other. Such a state can often take a further hole, so a higher charge may be stable.", "The search can miss holes that are trapped on separate anions, and the hybrid was given a further start for them only where its notes say so, on one choice of atoms. So a state with several holes may lie lower than any here, by some tenths of an eV or more, which would move or add levels on the valence band's side.", "At a charge of +2, some of the holes are in a bond between the host's own O atoms. In HSE06 the lowest such bond that we found in the perfect crystal, calculated likewise, has its own level (+2/0) 0.28 eV below the valence-band top. To move two of the defect's holes into one far away would cost 1.67 eV at +2. The perfect crystal wasn't tried with several such bonds, which may attract each other, so a level at which a second one forms may still be the host's."], "on DD-RSH-CAM": ["Our DFT code then relaxed the perfect cell and twelve of the defect's structures in DD-RSH-CAM, on the same lattice. The perfect cell's atoms moved by up to 0.01 Å, which gained 0.02 eV, and the defect's structures were given the same moves beforehand. The valence-band top and the gap of 4.14 eV are DD-RSH-CAM's by our DFT code for the crystal's own cell, whose atoms were relaxed likewise, but on a k-mesh and with its symmetry kept. That widened the gap by 0.02 eV. DD-RSH-CAM's share of exact exchange falls from 100% at short range to 24% at long range, which is the inverse of the crystal's electronic permittivity, and is half way between at 0.3 Å.", "At each structure's end our DFT code searched for a lower electronic state, with the net spin free. The atoms were held in that search, so it can miss a state that is lower only once they have moved. For the states that count it found none more than 0.03 eV lower.", "At a charge of +1 the defect was also relaxed from this hybrid's state at a charge of 0, with a further hole put on another O nearby, which gave the state that counts, whose gain on relaxing is from there. It takes the larger supercell's change at 0, whatever is said of its own charge. Last, this hybrid relaxed the defect straight from each supplied structure. At +2 that gave the state that counts, whose gain on relaxing is from there. At +1 and 0 that gave no clearly lower state that is counted.", "With r²SCAN, VASP also relaxed the states that are stable or nearly so in a larger supercell, of 144 atoms whose images lie 13.5 Å apart, and corrected them likewise. That changed their energies by −0.11 eV at +2, +0.07 eV at +1, −0.07 eV at 0, +0.02 eV at −1 and +0.07 eV at −2. DD-RSH-CAM wasn't run in that cell, and its energies at those charges are given the same changes. Any other charge takes the change of the nearest one that was repeated without a trapped carrier. Where its own hole is spread and not trapped, that state takes the change of the one without it.", "As the Fermi level rises through the gap, the defect's charge goes from +2 to +1, then 0, then −1, then −2. (+2/+1) lies 0.99 eV above the valence-band top and 3.15 eV below the conduction-band bottom. (+1/0) lies 1.54 eV above the valence-band top and 2.60 eV below the conduction-band bottom. (0/−1) lies 2.11 eV above the valence-band top and 2.03 eV below the conduction-band bottom. (−1/−2) lies 2.41 eV above the valence-band top and 1.73 eV below the conduction-band bottom.", "Counting from the valence-band top, the study from r²SCAN's energies, in HSE06's gap of 2.9 eV, has (+2/−1) unsettled at 0.46 eV; (−1/−2) at 1.50 eV. That study's energy at a charge of −1 isn't plain r²SCAN's, whose self-interaction tends to spread a carrier. The trapped hole's energy is taken from its orbital, as calculated in the same structure without that carrier.", "At a charge of −2, it has 6 O at 2.22 to 2.26 Å, where Sn had 6 O at 2.06 Å. At a charge of −1, with one unpaired electron and 89% of the atoms' spin on one O, it has 6 O at 2.19 to 2.37 Å, where Sn had 6 O at 2.06 Å. At a charge of 0, with two unpaired electrons and 89% of the atoms' spin on two O, it has 6 O at 2.20 to 2.30 Å, where Sn had 6 O at 2.06 Å. At a charge of +1, with three unpaired electrons and 89% of the atoms' spin on three O, it has 6 O at 2.11 to 2.30 Å, where Sn had 6 O at 2.06 Å. At a charge of +2, it has 6 O at 2.08 to 2.48 Å, where Sn had 6 O at 2.06 Å, and lies 0.7 Å off the site, and one O atom has moved 2.1 Å off its site, and two O have formed a bond of 1.40 Å.", "The defect's own relaxation in DD-RSH-CAM gained 1.30 eV at +2, 0.78 eV at +1, 1.00 eV at 0, 0.06 eV at −1 and 0.03 eV at −2. With self-interaction taken out, the study in r²SCAN traps a hole 1.50 eV from the valence-band top, at a charge of −1. Methods can differ by half an eV or more on such a carrier, even on one structure.", "At a charge of −1 the defect can capture a hole from the valence-band top, which frees 2.11 eV. The atoms then move, by 5.5 amu^½ Å in mass-weighted distance, and give 1.25 eV to phonons, so the emission peaks at 0.86 eV. Of that relaxation, 0.28 eV is the correction for the cell's size, mostly for the ions' polarisation beyond it. The motion and its forces are only those within the cell. By the forces that set off that motion, the phonons' mean energy is 51 meV, and so the Huang–Rhys factor is 24. That makes the band 0.60 eV wide at half its height in the cold, and 0.68 eV at 300 K. The two states' parabolas cross 0.15 eV up, which is the classical barrier to capture without light. Any error in DD-RSH-CAM's gap passes into these energies. Stiff modes rule the phonons' mean energy, so the Huang–Rhys factor is a lower bound. This hybrid's light, as it's calculated here, wasn't checked against measurement.", "In our tests on oxides of Zn, Cd or main-group metals, DD-RSH-CAM's gap was usually wider than the measured one, in nine of them by 0.7 eV on average. So this gap may be too wide, and levels may lie nearer one edge or both than is given.", "The search can miss holes that are trapped on separate anions, and the hybrid was given a further start for them only where its notes say so, on one choice of atoms. So a state with several holes may lie lower than any here, by some tenths of an eV or more, which would move or add levels on the valence band's side.", "At a charge of +2, some of the holes are in a bond between the host's own O atoms. In DD-RSH-CAM the lowest such bond that we found in the perfect crystal, calculated likewise, has its own level (+2/0) 0.72 eV above the valence-band top. To move two of the defect's holes into one far away would cost 1.09 eV at +2. The perfect crystal wasn't tried with several such bonds, which may attract each other, so a level at which a second one forms may still be the host's.", "A further hole began with its spin parallel to the others. "]}, "run_times": ["HSE06 single point, with a search for lower states, in our DFT code (72 atoms): 282 s on 8 vCPUs (AMD EPYC).", "HSE06 relaxation, with a search for lower states, in our DFT code (72 atoms): 135 s on 8 vCPUs (AMD EPYC).", "HSE06 band edges of the host in our DFT code (6 atoms): 7 s on 16 vCPUs (AMD EPYC).", "HSE06 relaxation of the host's own cell in our DFT code (6 atoms): 16 s on 8 vCPUs (AMD EPYC).", "HSE06 band edges of the host in our DFT code (6 atoms): 15 s on 8 vCPUs (AMD EPYC).", "HSE06 relaxation, with a search for lower states, in our DFT code, 8 runs (72 atoms): 18 to 41 s each on one H200.", "DD-RSH-CAM single point, with a search for lower states, in our DFT code (72 atoms): 334 s on 8 vCPUs (AMD EPYC).", "DD-RSH-CAM relaxation, with a search for lower states, in our DFT code, 3 runs (72 atoms): 217 to 2,549 s each on 8 vCPUs (AMD EPYC, Intel Xeon).", "DD-RSH-CAM band edges of the host in our DFT code (6 atoms): 11 s on 16 vCPUs (AMD EPYC).", "DD-RSH-CAM relaxation of the host's own cell in our DFT code (6 atoms): 16 s on 8 vCPUs (AMD EPYC).", "DD-RSH-CAM band edges of the host in our DFT code (6 atoms): 15 s on 8 vCPUs (AMD EPYC).", "DD-RSH-CAM relaxation, with a search for lower states, in our DFT code, 7 runs (72 atoms): 23 to 61 s each on one H200.", "HSE06 relaxation, with a search for lower states, in our DFT code, 5 runs (72 atoms): 14 to 32 s each on one H100.", "HSE06 single point, with a search for lower states, in our DFT code (72 atoms): 13 s on one H200.", "DD-RSH-CAM relaxation, with a search for lower states, in our DFT code, 5 runs (72 atoms): 17 to 47 s each on one H100.", "DD-RSH-CAM single point, with a search for lower states, in our DFT code (72 atoms): 34 s on one H200.", "HSE06 single point of a reference in our DFT code, 2 runs (1 to 2 atoms): 13 to 22 s each on 8 vCPUs (AMD EPYC).", "r²SCAN single point, with a search for lower states, in our DFT code, 4 runs (72 atoms): 32 to 89 s each on 8 vCPUs (AMD EPYC, AMD EPYC 9755).", "r²SCAN single point of a reference in our DFT code, 2 runs (1 to 2 atoms): 3 s each on 8 vCPUs (AMD EPYC)."]}